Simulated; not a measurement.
{"formula": "PdPt6Zn2", "space_group": "C2/m", "property": "relaxed structure and formation energy", "method": {"name": "r²SCAN", "program": "our DFT code", "known_error": "On alloys and other crystals with few anions or none in our tests, it missed measured formation enthalpies by 0.05 eV per atom and volumes by 1.5% on average. Its competing phases and elements may have used any of our builds. Put on one zero, their energies agreed within 0.13 meV per atom in nine of ten, but about one magnetic run in fifty ended in another state."}, "notes": ["A learned potential took the relaxation's first steps, and DFT finished it. No distortion of lower symmetry was looked for, except any that an order of spins or orbitals brings, so the crystal may be unstable against one.", "The values with spin–orbit coupling rest on a further run, with no atom moved. All the others leave it out. In our tests on six compounds, our DFT code and VASP differed by 0.01 eV per atom on average in the coupling's effect on the formation energy.", "The hull is built from a list of measured and predicted phases of these elements, in the same method. Most of those were relaxed by a learned potential and then loosely by DFT, which in a few left the potential's cell as it was.", "In our tests the cohesive energies of 22 transition metals missed by 0.4 eV per atom on average, and a compound carries its elements' errors in proportion.", "The states at the Fermi level are averaged over about 0.1 eV.", "A label such as Pt1 counts that element's sites, in the structure's order.", "The formation energy is relative to fcc Pd (ferromagnetic in r²SCAN, unlike the real metal; the moments lower that metal by about 10 meV per Pd atom), fcc Pt and hcp Zn.", "Our list of phases has no other structure of this formula, so none was compared."], "structure": {"cell": {"a": 4.744, "b": 8.423, "c": 6.698, "beta": 89.63}, "sites": [["Pd", "2a", 0, 0, 0], ["Pt", "4g", 0, 0.3343, 0], ["Pt", "8j", 0.177, 0.1611, 0.6608], ["Zn", "4i", 0.3258, 0, 0.3265]], "relaxed_in": "r²SCAN", "before_relaxation": {"source": "a calculated one from the Alexandria database", "space_group": "C2/m", "cell": {"a": 4.801, "b": 8.474, "c": 6.758, "beta": 90.18}, "sites": [["Pd", "2a", 0, 0, 0], ["Pt", "4g", 0, 0.3341, 0], ["Pt", "8j", 0.1758, 0.162, 0.6617], ["Zn", "4i", 0.3266, 0, 0.3278]]}}, "values": {"formation_energy_eV_per_atom": -0.273, "energy_above_hull_meV_per_atom": 63, "cohesive_energy_eV_per_atom": 4.84, "band_gap_eV": 0.0, "states_at_fermi_level_per_eV_per_atom": 0.88, "unenhanced_sommerfeld_coefficient_mJ_per_K2_per_mol_of_atoms": 2.07, "density_g_per_cm3": 17.47, "volume_Å3_per_atom": 14.87, "magnetic_order": "none", "formation_energy_with_spin_orbit_eV_per_atom": -0.259, "band_gap_with_spin_orbit_eV": 0.0, "states_at_fermi_level_with_spin_orbit_per_eV_per_atom": 0.89, "dimensions_of_bonding": 3, "is_polar": false, "nearest_neighbours_Å": {"Pd–Zn": 2.69, "Pt–Zn": 2.71}, "neighbours": {"Pd": "2 Zn at 2.69 Å and 10 Pt (4 at 2.75, 4 at 2.77 and 2 at 2.82 Å) [cuboctahedron]", "Pt1": "2 Zn at 2.72 Å, 7 Pt at 2.75 to 2.82 Å and 3 Pd (2 at 2.75 and 1 at 2.82 Å) [cuboctahedron]", "Pt2": "4 Zn at 2.71 to 2.86 Å, 7 Pt at 2.71 to 2.82 Å and 1 Pd at 2.77 Å [cuboctahedron]", "Zn": "1 Pd at 2.69 Å, 10 Pt at 2.71 to 2.86 Å and 1 Zn at 2.86 Å [cuboctahedron]"}, "lowest_mixture_of_other_formulas": [{"formula": "PdPt12Zn3", "space_group": "P4/mmm", "share_of_atoms": 0.593, "formation_energy_eV_per_atom": -0.296, "structure_is_from": "Alexandria"}, {"formula": "Pt3Zn", "space_group": "Pm-3m", "share_of_atoms": 0.296, "formation_energy_eV_per_atom": -0.364, "structure_is_from": "the Materials Project"}, {"formula": "Pd2Zn", "space_group": "Pnma", "share_of_atoms": 0.111, "formation_energy_eV_per_atom": -0.48, "structure_is_from": "the Materials Project"}], "energy_above_that_mixture_meV_per_atom": 63}, "notes_on_the_results": {"notes": ["No lower state came from starting with parallel or opposed spins."]}, "run_times": {"relaxation_and_ground_state": ["The learned potential PET-MAD, first guess at the structure, which DFT may not use (9 atoms): 15 s on 4 vCPUs (AMD EPYC).", "Our DFT code, r²SCAN single point, 14 runs (9 atoms): from 15 s (75 k-points, spin-polarised) to 52 s (240 k-points, spin-polarised, light settings) on 4 vCPUs (AMD EPYC), summing to 7.5 min.", "Our DFT code, r²SCAN single point, 3 runs: from 12 s (9 atoms, 648 k-points) to 25 s (18 atoms, 160 k-points, spin-polarised, light settings) on 16 vCPUs (AMD EPYC), summing to 56 s.", "Our DFT code, r²SCAN relaxation, 2 runs (9 atoms): 13 s (320 k-points, 5 steps) and 21 s (648 k-points, 4 steps) on 16 vCPUs (AMD EPYC).", "Our DFT code, r²SCAN single point with band energies (9 atoms, 360 k-points, bands at 438 k-points): 20 s on 16 vCPUs (AMD EPYC).", "Our DFT code, r²SCAN single point with density of states (9 atoms, 144 k-points, 1,152-point k-mesh for the density of states): 12 s on 16 vCPUs (AMD EPYC).", "Our DFT code, r²SCAN+SOC single point with density of states (9 atoms, 144 k-points, 1,152-point k-mesh for the density of states): 49 s on 16 vCPUs (AMD EPYC).", "Together these used 76 vCPU-minutes."]}}